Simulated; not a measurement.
{"formula": "LiCe2CuO2Se2", "space_group": "P-4m2", "property": "refractive index and optical absorption", "method": {"name": "r²SCAN by independent particles, moved to HSE06's gap, without excitons, local fields, phonons or spin–orbit coupling", "program": "dft", "known_error": "We have no test on magnets, and in our tests on 54 other crystals with direct gaps over 1.2 eV, it missed the refractive index measured below the gap by 3% on average."}, "notes": ["Spin–orbit coupling, which is left out, splits a partly filled f shell, and may change the gap and this spectrum markedly.", "The onsets share the error of HSE06's gap. We have no test on such magnets, and in our tests on 44 magnetic insulators of 3d metals HSE06 missed the measured gap by 0.7 eV on average.", "The remaining notes are on the crystal's structure and ground state.", "r²SCAN leaves the 4f electron of trivalent Ce at the Fermi level, which can make an insulator a metal. A partly filled 4f shell has several states in r²SCAN, and a calculation can end in one that is up to 0.1 eV per atom above the lowest. r²SCAN binds monovalent Cu in oxides too weakly against divalent Cu and the metal, by about 0.1 eV for each Cu atom in our test against measurement. So it makes Cu₂O unstable against CuO and Cu, though the real one is stable.", "Beside the open 4f shell of trivalent Ce, Eu or Yb, the gap in r²SCAN usually opens at the 4f levels, and was 4 to 8 times too narrow in our tests on five oxides.", "r²SCAN can choose the wrong magnetic order, or give one to a crystal that really has none."], "caution": "Some of these results are doubtful; see the notes after them.", "values": {"refractive_index_at_long_wavelengths": 2.26, "electronic_permittivity": 5.12, "refractive_index_at_589_nm": 2.34, "refractive_index_at_589_nm_by_polarisation": {"across c": 2.36, "along c": 2.29}, "birefringence_at_long_wavelengths": 0.063, "birefringence_at_589_nm": 0.073, "abbe_number": 23, "onset_of_direct_absorption_at_1_per_μm_eV": 3.19, "onset_above_band_gap_eV": 0.2, "onset_of_direct_absorption_at_10_per_μm_eV": 4.4, "direct_absorption_at_589_nm_per_μm": 0, "efficiency_of_an_ideal_solar_cell_0.5_μm_thick_by_direct_absorption_percent": 2.3}, "structure": {"cell": {"a": 4.043, "c": 8.792}, "sites": [["Li", "1a", 0, 0, 0], ["Ce", "2g", 0, 0.5, 0.3628], ["Cu", "1b", 0.5, 0.5, 0], ["O", "1c", 0.5, 0.5, 0.5], ["O", "1d", 0, 0, 0.5], ["Se", "2g", 0, 0.5, 0.8317]], "relaxed_in": "r²SCAN", "starting_structure": "a calculated one from the Open Quantum Materials Database"}, "ground_state": {"method": "r²SCAN", "program": "dft", "energy_above_hull_meV_per_atom": 14, "magnetic_order": "antiferromagnetic", "kind_of_order_is_decided_in_this_method": false}, "notes_on_the_results": {"notes": ["Every transition is moved up by 2.35 eV, which makes the least direct gap 2.99 eV, as in HSE06. That is also its band gap.", "The transition across r²SCAN's least direct gap is forbidden or nearly so: its Kane energy 2|p|²/m is under 0.01 eV. The first transition at that point whose mean Kane energy is 1 eV or more lies 2.16 eV higher.", "The polarisations' onsets lie close together: their spread, from where one reaches 1 per μm to where all do, is 0.02 eV.", "Up to 10 eV, the mean ε₂, smoothed by 0.1 eV, has peaks of 0.36 at 3.4 eV, 0.54 at 4.0 eV, 5.2 at 5.9 eV and 7.9 at 7.7 eV.", "Sunlight (AM1.5G) offers 1.9 mA/cm² above the band gap of 2.99 eV, of which a film 500 nm thick on a mirror, with no reflection at its front, absorbs 1.0. With only the radiative loss of a perfect absorber with that gap, a film's efficiency would be 2.3%. That is as uncertain as the absorption near the edge.", "The shift exceeds the gap that it corrects, so the strength of the absorption near the edge is uncertain. Where that absorption is strong, the index is uncertain too, even at long wavelengths. In a magnet one shift for all transitions is crude, and those within an ion's own shell, which colour many such crystals, are missing. r²SCAN misplaces the f levels of Ce, so the transitions from or to them are unreliable.", "The remaining notes are on the crystal's structure and ground state.", "The magnetic order is undecided, since the states that were compared may fill their orbitals differently."]}, "run_times": {"this_property": ["HSE06 single point with band energies (32 atoms, 3×3×3 k-mesh, bands at 8 k-points, spin-polarised): 57 min on 32 vCPUs (Intel Xeon).", "r²SCAN single point with independent-particle optics, with its SCF unconverged, 4 runs (32 atoms, 96 k-points, spin-polarised): from 10 min (1 k-point for the optics, 140 empty bands) to 31 min (210 empty bands) on 16 vCPUs (Intel Xeon), summing to 76 min.", "r²SCAN single point with independent-particle optics, 2 runs (32 atoms, 96 k-points, spin-polarised): 21 min (1 k-point for the optics, 140 empty bands) and 51 min (210 empty bands, k·p interpolation between the k-points) on 32 vCPUs (Intel Xeon).", "Together these used 89 vCPU-hours."]}}